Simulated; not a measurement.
{"material": "amorphous Si₀.₆Ca₀.₄O₁.₆ on monolayer MoS₂", "family": "amorphous insulators on monolayer channels", "design": {"channel": "MoS2", "host": "Si", "guest": "Ca", "share": 0.4, "nitrogen": 0}, "what": "one periodic stack of amorphous Si₀.₆Ca₀.₄O₁.₆ and monolayer MoS₂, with two interfaces", "formula": "Ca20Mo12H8O84S24Si30", "method": "A stack is periodic, with one perfect trigonal prismatic sheet of 12 formula units between the two faces of a film of the insulator. The film was melted and quenched alone by the learned potential PET-MAD, with every mass set to 25 u, and four hydrogens on each face, which extra anions balance (two H₂O in an oxide). Restraints kept it within 21 Å, the anions apart, and each hydrogen on an anion near its face. That potential, with D3's dispersion, laid the sheet on the film and set the stack's height. Then r²SCAN+rVV10 relaxed its atoms for up to about eight steps at Γ, and r²SCAN at one other k-point lined up the sheet and the film's middle by the potentials at their atoms. The insulator's edges are medians over 6 cells of the glass alone, which PET-MAD quenched and r²SCAN relaxed. They are from PBE0 with 1/ε∞ of exact exchange, in one snapshot of PET-MAD's zero-point and 300 K vibrations. The sheet is cut from the 2H crystal, as r²SCAN+rVV10 relaxes that. Its edges are the free sheet's in HSE06, each moved as spin–orbit coupling moves r²SCAN's. The code is our DFT code, but for the crystal, the spin–orbit shifts and the glass's ε∞, which are VASP's.", "check_against_measurements": {"summary": "This method failed its check, against 20 barriers for holes by photoemission on MoS₂ and WS₂ of one or more layers. A change of insulator was 1.31 eV off (root mean square), where 0.5 was allowed and predicting no change gives 1.28. The values were 1.0 eV off, and the worst, one each of TiO₂ and ZnO, 2.5 eV. Three changes of channel on silica were 0.95 eV off, against 0.57. Six conduction edges by internal photoemission were from 0.4 eV too low to 1.4 eV too high. These figures are from before hydrogen was tethered to the anions in the melt. The channel's gap, which the barrier for electrons subtracts, is unchecked, as are the density, the permittivity and the bonds.", "properties": {}}, "caveats": ["The barriers rest on the dipoles of the film's faces, which the potential and the assumed amount of hydrogen set, and the standard errors leave that out. The potential feels no long-range field, and nothing keeps a film unpolarised. So a stack's barriers are for the film's middle, between faces whose own can differ by 2 eV. An insulator that is grown on a sheet may meet it quite differently, and its screening of the sheet's gap isn't included.", "A stack has a gap if r²SCAN gives it over 0.3 eV at its one k-point. The others are averaged in, and the mean is unsound if they are the majority.", "By our own rule, a cell is partly crystallised if its cations' strongest Bragg peak is over half a perfect crystal's. Glassy ones have 0.15 to 0.4 of it, and some lie between.", "The hybrid's gaps of these glasses can miss those of real films by about 2 eV either way. Silica's is 9.9 eV against a measured 8.9 (Afanas'ev and Stesmans, 2000).", "The quick quench leaves defects in some films, such as molecules of water, or silicon with under four anions."], "against_photoemission": "This very pair wasn't compared. In the check's SiO₂ on monolayer MoS₂, the insulator's conduction edge over the channel's valence edge is 1.41 eV above one group's measured value. In the check's SiO₂ on multilayer MoS₂, the insulator's conduction edge over the channel's valence edge is 0.97 eV above one group's measured value. This design may miss by another amount.", "this_stack": {"electron_barrier_ev": 3.439, "hole_barrier_ev": 2.357, "r2scan_gap_at_one_k_point_ev": 1.838}, "mean_of_all_stacks": {"electron_barrier_ev": 3.211, "hole_barrier_ev": 2.586, "percent_with_a_gap": 100.0}, "partly_crystallised": false, "strongest_bragg_peak_of_the_cations": 0.197, "closest_pair_across_without_hydrogen": {"atoms": "S–O", "angstrom": 2.88}, "hydrogens_on_no_anion": 0, "oxygens_with_two_or_more_hydrogens": 1, "silicons_with_under_four_anions": 0, "quench_ps": 14.4, "structure_from_learned_potential": {"lattice_angstrom": [[11.0, 0.0, 0.0], [-5.5, 9.526, 0.0], [0.0, 0.0, 27.472]], "sites_fractional": [["Mo", 0.1556, 0.675, 0.0515], ["S", 0.8237, 0.341, 0.9949], ["S", 0.8236, 0.3421, 0.1079], ["Mo", 0.3222, 0.0084, 0.0523], ["S", 0.9892, 0.6749, 0.9944], ["S", 0.9875, 0.6743, 0.1078], ["Mo", 0.1553, 0.1735, 0.051], ["S", 0.823, 0.8425, 0.9939], ["S", 0.8188, 0.8394, 0.1065], ["Mo", 0.3227, 0.5086, 0.0503], ["S", 0.9892, 0.1742, 0.9944], ["S", 0.9887, 0.1734, 0.1075], ["Mo", 0.4893, 0.8414, 0.0516], ["S", 0.1551, 0.5082, 0.9945], ["S", 0.1568, 0.5081, 0.1075], ["Mo", 0.489, 0.3402, 0.0504], ["S", 0.1565, 0.0076, 0.9948], ["S", 0.154, 0.0075, 0.1079], ["Mo", 0.6549, 0.6741, 0.0497], ["S", 0.3214, 0.3399, 0.9939], ["S", 0.3232, 0.3427, 0.1069], ["Mo", 0.8217, 0.0071, 0.0508], ["S", 0.4878, 0.6758, 0.9937], ["S", 0.4894, 0.6737, 0.1071], ["Mo", 0.6559, 0.1738, 0.0516], ["S", 0.324, 0.8445, 0.9963], ["S", 0.3223, 0.8408, 0.1083], ["Mo", 0.8228, 0.5073, 0.0509], ["S", 0.4875, 0.1723, 0.9953], ["S", 0.49, 0.1764, 0.1082], ["Mo", 0.9877, 0.8408, 0.051], ["S", 0.6562, 0.5061, 0.9937], ["S", 0.655, 0.5072, 0.1065], ["Mo", 0.9895, 0.3406, 0.0512], ["S", 0.6549, 0.007, 0.995], ["S", 0.6563, 0.0073, 0.1081], ["O", 0.0606, 0.1946, 0.818], ["O", 0.663, 0.5462, 0.7368], ["O", 0.3401, 0.0928, 0.7312], ["O", 0.4693, 0.2219, 0.4647], ["O", 0.2985, 0.2594, 0.5199], ["Ca", 0.1688, 0.8137, 0.4592], ["O", 0.2363, 0.6684, 0.6549], ["O", 0.1859, 0.0521, 0.2982], ["O", 0.181, 0.8466, 0.695], ["O", 0.6492, 0.4519, 0.3011], ["Si", 0.6028, 0.373, 0.3548], ["Ca", 0.1555, 0.1284, 0.7005], ["Ca", 0.4754, 0.0661, 0.4145], ["Si", 0.6679, 0.821, 0.6218], ["Si", 0.7132, 0.8176, 0.8595], ["Si", 0.4394, 0.1824, 0.7791], ["O", 0.434, 0.074, 0.8185], ["Ca", 0.0695, 0.8839, 0.35], ["O", 0.8857, 0.2425, 0.2215], ["Si", 0.6949, 0.4506, 0.7733], ["O", 0.776, 0.4234, 0.2306], ["O", 0.6122, 0.6822, 0.8195], ["Si", 0.3916, 0.7176, 0.45], ["O", 0.2285, 0.9961, 0.4092], ["O", 0.3821, 0.2871, 0.7915], ["O", 0.2288, 0.3689, 0.3747], ["Si", 0.4784, 0.8333, 0.754], ["Ca", 0.7257, 0.7237, 0.4059], ["Ca", 0.0674, 0.417, 0.6856], ["O", 0.3069, 0.2183, 0.6302], ["Si", 0.2167, 0.1759, 0.2636], ["Si", 0.9313, 0.442, 0.8088], ["Si", 0.7981, 0.0571, 0.4607], ["O", 0.6719, 0.4767, 0.8309], ["O", 0.6069, 0.851, 0.3259], ["O", 0.8597, 0.9343, 0.8369], ["O", 0.8401, 0.6157, 0.5628], ["O", 0.7779, 0.852, 0.2589], ["O", 0.9755, 0.1179, 0.4644], ["Si", 0.1349, 0.3439, 0.7877], ["Ca", 0.75, 0.5434, 0.6541], ["O", 0.3908, 0.0417, 0.6426], ["Si", 0.8171, 0.5139, 0.2822], ["Ca", 0.2514, 0.36, 0.5868], ["O", 0.9281, 0.4364, 0.4113], ["O", 0.8563, 0.4908, 0.768], ["O", 0.6935, 0.6538, 0.4894], ["O", 0.7228, 0.8866, 0.4705], ["O", 0.0285, 0.3366, 0.3042], ["Si", 0.0155, 0.7177, 0.553], ["Ca", 0.391, 0.6604, 0.8629], ["O", 0.705, 0.7307, 0.658], ["O", 0.9044, 0.4873, 0.3212], ["Si", 0.4467, 0.2037, 0.6216], ["O", 0.8817, 0.6812, 0.2718], ["O", 0.7749, 0.9891, 0.6295], ["O", 0.3214, 0.7181, 0.3373], ["Ca", 0.2883, 0.2701, 0.8634], ["O", 0.0908, 0.777, 0.6069], ["O", 0.4399, 0.1612, 0.563], ["Si", 0.9744, 0.1739, 0.5213], ["O", 0.4606, 0.5746, 0.3267], ["O", 0.7335, 0.7019, 0.8928], ["O", 0.5818, 0.4187, 0.5355], ["O", 0.4474, 0.3477, 0.3668], ["Ca", 0.4217, 0.4767, 0.7435], ["Si", 0.3825, 0.6643, 0.6618], ["O", 0.8554, 0.8852, 0.3524], ["O", 0.3371, 0.5051, 0.6519], ["Si", 0.9642, 0.2114, 0.2675], ["O", 0.4683, 0.6869, 0.4979], ["Ca", 0.2515, 0.2006, 0.4315], ["O", 0.0553, 0.8569, 0.5228], ["O", 0.0245, 0.2308, 0.6419], ["O", 0.6394, 0.1921, 0.9012], ["O", 0.9566, 0.6999, 0.4111], ["Ca", 0.8227, 0.2528, 0.3549], ["Ca", 0.0376, 0.4605, 0.4839], ["O", 0.0284, 0.402, 0.7731], ["O", 0.083, 0.3324, 0.5328], ["O", 0.6176, 0.8769, 0.8786], ["O", 0.6429, 0.9154, 0.7655], ["O", 0.3167, 0.192, 0.2146], ["O", 0.2415, 0.726, 0.8922], ["O", 0.0709, 0.1653, 0.2431], ["O", 0.3252, 0.3372, 0.2835], ["O", 0.0138, 0.9842, 0.6438], ["O", 0.7349, 0.0943, 0.4161], ["O", 0.2649, 0.4526, 0.8201], ["O", 0.5058, 0.7857, 0.6296], ["O", 0.6109, 0.2344, 0.3574], ["Si", 0.0177, 0.0255, 0.8128], ["Si", 0.355, 0.4079, 0.3388], ["Ca", 0.1283, 0.5171, 0.3576], ["O", 0.3777, 0.789, 0.8002], ["O", 0.1373, 0.0157, 0.8429], ["Si", 0.1134, 0.7126, 0.6574], ["O", 0.6022, 0.2827, 0.7612], ["Ca", 0.7647, 0.8111, 0.7383], ["Si", 0.3435, 0.9758, 0.6958], ["O", 0.8354, 0.0835, 0.3], ["Si", 0.4621, 0.7181, 0.3461], ["Ca", 0.2309, 0.865, 0.8325], ["O", 0.7079, 0.4964, 0.3933], ["O", 0.9945, 0.9781, 0.7567], ["Si", 0.8192, 0.7479, 0.231], ["Ca", 0.5385, 0.4144, 0.2246], ["O", 0.0327, 0.5915, 0.8362], ["O", 0.8118, 0.5005, 0.4778], ["Si", 0.634, 0.7571, 0.5085], ["O", 0.9854, 0.0763, 0.5633], ["Si", 0.7302, 0.5428, 0.517], ["O", 0.9737, 0.572, 0.6707], ["O", 0.8308, 0.3063, 0.839], ["O", 0.8094, 0.137, 0.5134], ["Ca", 0.1695, 0.0191, 0.5794], ["Si", 0.9451, 0.071, 0.6226], ["Ca", 0.6453, 0.0702, 0.8305], ["O", 0.4954, 0.714, 0.4054], ["O", 0.2298, 0.6016, 0.4412], ["O", 0.4493, 0.9303, 0.7162], ["O", 0.5886, 0.3276, 0.6413], ["Si", 0.8591, 0.5336, 0.4192], ["O", 0.6877, 0.6252, 0.2045], ["O", 0.4032, 0.8675, 0.4553], ["O", 0.0829, 0.6379, 0.5269], ["Si", 0.6163, 0.5657, 0.8604], ["O", 0.6765, 0.7889, 0.5642], ["O", 0.4345, 0.6901, 0.7199], ["O", 0.9565, 0.8548, 0.1978], ["O", 0.4702, 0.4796, 0.887], ["Si", 0.4482, 0.2639, 0.5179], ["Si", 0.7711, 0.9156, 0.3108], ["O", 0.1844, 0.3295, 0.7337], ["H", 0.8173, 0.3638, 0.225], ["H", 0.2826, 0.1119, 0.1935], ["H", 0.9874, 0.9515, 0.2057], ["H", 0.853, 0.1764, 0.1951], ["H", 0.7258, 0.2671, 0.8846], ["H", 0.0942, 0.6076, 0.8647], ["H", 0.6718, 0.1672, 0.93], ["H", 0.2223, 0.7326, 0.9258]]}, "structure_after_r2scan": {"lattice_angstrom": [[11.0, 0.0, 0.0], [-5.5, 9.526, 0.0], [0.0, 0.0, 27.472]], "sites_fractional": [["Mo", 0.1108, 0.6692, 0.052], ["S", 0.7798, 0.3374, 0.9952], ["S", 0.7787, 0.3363, 0.1085], ["Mo", 0.2787, 0.0039, 0.0517], ["S", 0.9452, 0.6697, 0.9946], ["S", 0.944, 0.6692, 0.1085], ["Mo", 0.112, 0.1702, 0.0508], ["S", 0.7792, 0.8371, 0.9945], ["S", 0.778, 0.8353, 0.1083], ["Mo", 0.2786, 0.5034, 0.0508], ["S", 0.9439, 0.1694, 0.9944], ["S", 0.9457, 0.1692, 0.1081], ["Mo", 0.4449, 0.8357, 0.052], ["S", 0.111, 0.5034, 0.9945], ["S", 0.1127, 0.5028, 0.1085], ["Mo", 0.4451, 0.3362, 0.0505], ["S", 0.112, 0.0029, 0.9943], ["S", 0.1124, 0.0051, 0.1076], ["Mo", 0.612, 0.6697, 0.0511], ["S", 0.2781, 0.3363, 0.9935], ["S", 0.2788, 0.3371, 0.1074], ["Mo", 0.7785, 0.0022, 0.0516], ["S", 0.4455, 0.6705, 0.9942], ["S", 0.4452, 0.6685, 0.1083], ["Mo", 0.6122, 0.1695, 0.0515], ["S", 0.2783, 0.8371, 0.996], ["S", 0.2781, 0.8365, 0.1088], ["Mo", 0.7786, 0.5031, 0.0516], ["S", 0.4448, 0.1689, 0.9944], ["S", 0.4463, 0.1712, 0.108], ["Mo", 0.945, 0.8362, 0.0515], ["S", 0.6129, 0.5034, 0.9942], ["S", 0.6099, 0.501, 0.1078], ["Mo", 0.9457, 0.3366, 0.0517], ["S", 0.6114, 0.0009, 0.9954], ["S", 0.6121, 0.0027, 0.1087], ["O", 0.0812, 0.1725, 0.8048], ["O", 0.685, 0.5397, 0.7319], ["O", 0.3349, 0.0715, 0.7318], ["O", 0.4696, 0.2384, 0.4714], ["O", 0.3148, 0.3131, 0.521], ["Ca", 0.1887, 0.8312, 0.4577], ["O", 0.2311, 0.6361, 0.657], ["O", 0.2027, 0.0635, 0.2967], ["O", 0.1853, 0.8332, 0.6891], ["O", 0.6692, 0.456, 0.2994], ["Si", 0.6257, 0.3849, 0.3541], ["Ca", 0.1372, 0.1121, 0.712], ["Ca", 0.4962, 0.0952, 0.4194], ["Si", 0.6632, 0.8163, 0.6204], ["Si", 0.7305, 0.8122, 0.8624], ["Si", 0.4448, 0.1726, 0.7761], ["O", 0.4422, 0.0683, 0.8168], ["Ca", 0.0899, 0.9022, 0.3503], ["O", 0.9146, 0.2676, 0.2222], ["Si", 0.7081, 0.4386, 0.7685], ["O", 0.805, 0.4441, 0.2282], ["O", 0.6434, 0.6867, 0.818], ["Si", 0.4194, 0.7439, 0.4452], ["O", 0.2449, 0.0166, 0.4098], ["O", 0.3884, 0.2799, 0.7847], ["O", 0.2544, 0.3858, 0.3776], ["Si", 0.4837, 0.8203, 0.7505], ["Ca", 0.7499, 0.7362, 0.4045], ["Ca", 0.0344, 0.4014, 0.6957], ["O", 0.2825, 0.2039, 0.6412], ["Si", 0.2358, 0.1908, 0.2635], ["Si", 0.9305, 0.4171, 0.8112], ["Si", 0.8048, 0.0661, 0.4655], ["O", 0.6917, 0.4716, 0.8259], ["O", 0.6286, 0.861, 0.3183], ["O", 0.8775, 0.946, 0.8466], ["O", 0.8576, 0.6228, 0.56], ["O", 0.8175, 0.877, 0.256], ["O", 0.9839, 0.1518, 0.4725], ["Si", 0.1546, 0.3379, 0.7877], ["Ca", 0.7549, 0.5478, 0.6472], ["O", 0.396, 0.0467, 0.6426], ["Si", 0.8393, 0.5251, 0.2815], ["Ca", 0.226, 0.3439, 0.5935], ["O", 0.9532, 0.4515, 0.4129], ["O", 0.8648, 0.4604, 0.7646], ["O", 0.7028, 0.6576, 0.4881], ["O", 0.7485, 0.8961, 0.4695], ["O", 0.0526, 0.3461, 0.3075], ["Si", 0.031, 0.7159, 0.5476], ["Ca", 0.4027, 0.6459, 0.8591], ["O", 0.6973, 0.7205, 0.6552], ["O", 0.9251, 0.4949, 0.3202], ["Si", 0.4293, 0.2077, 0.6281], ["O", 0.9001, 0.6928, 0.2738], ["O", 0.7682, 0.9832, 0.6308], ["O", 0.3449, 0.7273, 0.3312], ["Ca", 0.3082, 0.2622, 0.86], ["O", 0.1108, 0.7589, 0.6013], ["O", 0.4213, 0.1821, 0.5685], ["Si", 0.9611, 0.1817, 0.5314], ["O", 0.4882, 0.5863, 0.3284], ["O", 0.7523, 0.6921, 0.8923], ["O", 0.5984, 0.432, 0.5418], ["O", 0.4695, 0.3574, 0.3669], ["Ca", 0.44, 0.4306, 0.7115], ["Si", 0.3894, 0.6528, 0.6598], ["O", 0.8745, 0.9005, 0.3513], ["O", 0.3713, 0.5064, 0.6438], ["Si", 0.9872, 0.2286, 0.2679], ["O", 0.4869, 0.7058, 0.4935], ["Ca", 0.2707, 0.2218, 0.4334], ["O", 0.0743, 0.8659, 0.5244], ["O", 0.0111, 0.2171, 0.6541], ["O", 0.6264, 0.1699, 0.9013], ["O", 0.9736, 0.7119, 0.4133], ["Ca", 0.8445, 0.262, 0.3574], ["Ca", 0.0906, 0.4661, 0.4781], ["O", 0.0322, 0.3785, 0.7782], ["O", 0.0533, 0.3412, 0.546], ["O", 0.6224, 0.8582, 0.8802], ["O", 0.6473, 0.907, 0.7634], ["O", 0.3383, 0.2091, 0.2152], ["O", 0.2539, 0.7126, 0.889], ["O", 0.0931, 0.1838, 0.2422], ["O", 0.3429, 0.3501, 0.2853], ["O", 0.0011, 0.9706, 0.6504], ["O", 0.7463, 0.1099, 0.4211], ["O", 0.2554, 0.4276, 0.8308], ["O", 0.5014, 0.7832, 0.6268], ["O", 0.6337, 0.2466, 0.3597], ["Si", 0.0244, 0.0035, 0.8156], ["Si", 0.3776, 0.4208, 0.3405], ["Ca", 0.1498, 0.5377, 0.3542], ["O", 0.3826, 0.7764, 0.7967], ["O", 0.1488, 0.0028, 0.8457], ["Si", 0.1189, 0.6947, 0.654], ["O", 0.6055, 0.2716, 0.7558], ["Ca", 0.7569, 0.7852, 0.7385], ["Si", 0.3458, 0.9643, 0.6937], ["O", 0.8553, 0.099, 0.2988], ["Si", 0.4873, 0.7331, 0.3421], ["Ca", 0.2409, 0.8554, 0.8315], ["O", 0.7338, 0.5118, 0.3904], ["O", 0.9846, 0.9281, 0.7632], ["Si", 0.8425, 0.7582, 0.2308], ["Ca", 0.557, 0.4264, 0.2252], ["O", 0.0248, 0.5674, 0.8388], ["O", 0.8085, 0.4959, 0.4759], ["Si", 0.6494, 0.766, 0.5066], ["O", 0.9952, 0.0905, 0.5709], ["Si", 0.7402, 0.548, 0.5162], ["O", 0.9704, 0.5641, 0.6671], ["O", 0.8226, 0.2816, 0.8399], ["O", 0.7912, 0.1146, 0.5218], ["Ca", 0.1588, 0.998, 0.5904], ["Si", 0.9386, 0.0642, 0.6297], ["Ca", 0.6443, 0.0482, 0.8313], ["O", 0.5265, 0.7461, 0.4015], ["O", 0.2601, 0.6265, 0.434], ["O", 0.4502, 0.914, 0.7118], ["O", 0.5575, 0.3406, 0.6518], ["Si", 0.8788, 0.5441, 0.421], ["O", 0.7054, 0.6372, 0.2064], ["O", 0.4254, 0.8902, 0.4535], ["O", 0.0877, 0.638, 0.5145], ["Si", 0.6388, 0.5617, 0.8564], ["O", 0.6847, 0.7928, 0.5629], ["O", 0.4464, 0.6774, 0.7169], ["O", 0.9781, 0.851, 0.195], ["O", 0.4907, 0.4733, 0.8816], ["Si", 0.4498, 0.2916, 0.5231], ["Si", 0.7954, 0.9311, 0.3077], ["O", 0.2088, 0.349, 0.7322], ["H", 0.8452, 0.3834, 0.2229], ["H", 0.3139, 0.1253, 0.1969], ["H", 0.0155, 0.9498, 0.2011], ["H", 0.9146, 0.2257, 0.1913], ["H", 0.7125, 0.2457, 0.8853], ["H", 0.0964, 0.5881, 0.8641], ["H", 0.6588, 0.1439, 0.9299], ["H", 0.24, 0.7237, 0.9228]]}, "definitions": "The barrier for holes is the channel's valence edge less the insulator's, and that for electrons is the insulator's conduction edge less the channel's. By our own rule, the glass's valence edge passes over one filled level for every 20 anions, which in oxides usually puts it 0.2 to 0.7 eV under the highest, and with nitrogen can put it further. Its conduction edge passes over up to as many empty levels that are spread over fewer than ten atoms.", "run_times": ["r²SCAN and HSE06 on the channel in our DFT code, 2 runs (3 to 12 atoms): 8 to 30 s each on 16 vCPUs (AMD EPYC, Intel Xeon).", "melt, quench and vibrations of the glass with PET-MAD, 6 runs (117 atoms): 1,856 to 2,880 s each on 4 vCPUs (AMD EPYC).", "r²SCAN relaxation of the glass in our DFT code, 6 runs (117 atoms): 149 to 402 s each on 16 vCPUs (AMD EPYC).", "levels of the glass in our DFT code, once with HSE06 and twice with dielectric-dependent PBE0, 6 runs (117 atoms): 276 to 575 s each on 16 vCPUs (AMD EPYC).", "melt and quench of the film with PET-MAD, 16 runs (142 atoms): 2,393 to 6,678 s each on 4 vCPUs (AMD EPYC).", "relaxation of the sheet on the film with PET-MAD and D3, 16 runs (178 atoms): 488 to 1,239 s each on 4 vCPUs (AMD EPYC).", "r²SCAN+rVV10 relaxation of the stack in our DFT code, 16 runs (178 atoms): 70 to 119 s each on 16 vCPUs (AMD EPYC, Intel Xeon)."]}